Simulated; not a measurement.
{"formula": "CaY2Ag3", "space_group": "P4/mmm", "property": "optical response and colour of a metal", "method": {"name": "r²SCAN", "program": "dft", "known_error": "In our tests on 21 metals, its reflectance near 633 nm missed the measured one by 4 percentage points in the median, but by 19 to 28 in copper, TiN and AuAl₂, and in an earlier test by 38 in VN."}, "notes": ["The spectrum is that of independent particles, without local fields or spin–orbit coupling. The free electrons' damping isn't calculated, but taken as 0.1 eV. The transitions between bands are smeared by 0.1 eV, and their lifetimes, which would smooth peaks and dips, are left out.", "A reflectance is a flat surface's at normal incidence, and the colour is that of its mirror reflection in daylight. They and ε are means over polarisations. The film is free-standing and has that mean ε, and the sunlight is AM1.5G. The sphere is far smaller than the wavelength, and a value for a range is a mean over photon energy.", "r²SCAN puts the filled d bands of Ag too high, so any transitions from them begin too low, in a true metal by some tenths of an eV.", "The lowest plasmon is taken as the first energy at which ε₁ rises through zero with an ε₂ under 2, or under 5 if that zero is sharp. The strongest peak of energy loss can lie far higher. Over 8 eV ε₁ often grazes zero, so the plasmon can be many eV wide, and another zero could have counted. Its energy hasn't been tested against measurement."], "structure": {"cell": {"a": 3.631, "c": 11.033}, "sites": [["Ca", "1a", 0, 0, 0], ["Y", "2g", 0, 0, 0.3342], ["Ag", "1d", 0.5, 0.5, 0.5], ["Ag", "2h", 0.5, 0.5, 0.18]], "relaxed_in": "r²SCAN", "starting_structure": "a calculated one from the Alexandria database"}, "values": {"unscreened_plasma_energy_of_free_electrons_eV": 4.85, "least_unscreened_plasma_energy_over_polarisations_eV": 4.41, "polarisation_of_plasmon_and_onset": "across c", "lowest_plasmon_eV": 11.2, "interband_onset_eV": null, "reflectance_percent": {"450 nm": 37, "550 nm": 39, "633 nm": 56, "650 nm": 60}, "permittivity_at_633_nm": {"ε1": -4.2, "ε2": 4.7}, "interband_ε2": {"0.5 eV": 64, "0.75 eV": 43, "1 eV": 17, "1.25 eV": 9.6, "1.5 eV": 6.0, "2 eV": 4.5, "3 eV": 5.8, "5 eV": 4.2}, "plasmonic_quality_−ε1/ε2_at_633_nm": 0.88, "colour_CIELAB": {"L*": 70, "a*": 9, "b*": 6, "C*": 11}, "sunlight_absorbed_by_an_opaque_piece_percent": 36, "daylight_through_a_10_nm_film_percent": 56, "width_of_hyperbolic_range_eV": 0.0, "absorption_of_a_small_sphere_in_water_um2_per_um3": {"400 to 700 nm": 38, "700 to 1350 nm": 6.4}, "mean_interband_ε2_from_800_to_2500_nm": 25}, "ground_state": {"method": "r²SCAN", "program": "dft", "energy_above_hull_meV_per_atom": 11, "magnetic_order": "none"}, "notes_on_the_results": {"notes": ["The free electrons' plasma energy is 4.85 eV (5.1 across c and 4.4 along c). The plasmon is given for light polarised across c, where the crystal conducts best. That polarisation's ε₁ first rises through zero at 3.20 eV, but with an ε₂ of 5.5 that is too damped to count as a plasmon. The lowest zero that is sharp, or has little loss, is the plasmon at 11.20 eV.", "Up to 8 eV, the mean ε₂ of the transitions between bands has local peaks of 6.5 at 2.6 eV, 6.7 at 4.4 eV and 6.0 at 6.0 eV. For light polarised across c, the ε₂ of the transitions between bands is already over 1 at 0.3 eV, the lowest energy that is looked at, so no onset is given. A clear window, in which it stays under 1 just above the plasmon, is looked for only where the plasmon lies under 5 eV.", "Between 0.5 and 5 eV, a small sphere of it in water absorbs with its most prominent peak at 4.95 eV, where its cross-section for each volume is 87 μm² per μm³ and ε is −0.81 + 4.4i. The sphere's plasmon needs ε₁ near −3.5 and a small ε₂.", "From 3.07 eV to 3.19 eV, ε₁ is negative for one polarisation and positive for another, and that is the widest of several such stretches. But to count as hyperbolic it has to be larger in size than ε₂ in both, and no such range is 0.05 eV wide. Within that stretch it comes nearest at 3.13 eV, where ε is −0.11 + 5.7i across c and 0.11 + 5.5i along c."]}, "run_times": {"this_property": ["r²SCAN single point with independent-particle optics (6 atoms, 392 k-points, 56 empty bands, k·p interpolation between the k-points): 6.9 min on 4 vCPUs (AMD EPYC)."]}}